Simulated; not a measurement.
{"film": "amorphous ZrO₂", "guest": "Bi", "method": "Plane-wave PAW DFT in our DFT code, at Γ, in fixed periodic cells with one added atom of the guest. Many starts were proposed by a learned potential, and r²SCAN found every structure here, with a cutoff of 330 eV, coarse grids and a held total spin. Energies are single points at those structures, with a free spin and the program's search for lower electronic states, in r²SCAN, r²SCAN+rVV10 and PBEsol at 570 eV, and in HSE06 and DD-PBE0 at 510 eV. (The cutoffs are smooth, and the program's warnings quote their upper ends, 10% higher.) Another method may prefer another site, spin or path than r²SCAN's. DD-PBE0 is PBE0 with 1/ε∞ of exact exchange, here 0.22. A full shell with a wide gap was tested for a magnetic state only in r²SCAN. There is no spin–orbit coupling, and no thermal or zero-point term. A cell's highest filled and lowest empty Kohn–Sham levels are given where they lie at the guest, shifted for its images, which can put them outside the gap.", "cells": "The film is modelled by 6 periodic cells, with no surface, which were chosen from 12 for a low energy and a wide gap. First the learned potential PET-MAD-S 1.6 quenched them from the melt at a median rate of about 70 K/ps, with springs to keep hot anions from pairing. r²SCAN, in an earlier build of our DFT code, then aged each by keeping whichever of over 100 local disturbances lowered it, and r²SCAN+rVV10 relaxed it to zero stress. This record uses 3 of them.", "check_against_measurements": "We found no measured energy of solution or charge level to check these against. Ten ions' bonds in silica, two silicate glasses and As₂Se₃ were a mean of 3.7% from those in X-ray absorption, and mostly too long, which missed our mark of 3%. The measured ions have compensating charges nearby, which these lack, and six are in a glass of another composition.", "known_errors": "Cells scatter by a median 0.14 eV, and in 10 trials another seed's first search moved the stablest energy by a mean of 0.15 eV (each about 6% of a typical one), and at worst by 0.65 eV. In cells four times as large, 9 energies at charge +1 moved by a mean of 0.02 eV (about 1%), 16 at +2 by 0.10 eV (2%), and 10 at higher charges by 0.25 eV (5%), and at worst by 0.53 eV. About a tenth of charged sites have a potential that is centred away from the guest, and can be further off. VASP's r²SCAN, at the same structures, differed from 21 energies of solution by a mean of 0.04 eV (1.5%). A search twice as hard found a site over 0.1 eV lower for 16 of 81 charges, and ended that much higher for 3. Real films have rarer and deeper sites, and other defects, than a few small cells do, and their density may differ.", "film_alone": {"atoms_in_a_cell": {"O": 72, "Zr": 36}, "density_g_per_cm3": 5.51, "r²SCAN_permittivity_at_Γ_as_a_median_of_three_cells": {"static": 21.48, "optical": 4.61}, "gap_at_Γ_eV": {"r²SCAN": 4.1, "r²SCAN+rVV10": 4.09, "PBEsol": 3.59, "HSE06": 5.17, "DD-PBE0": 5.66}}, "definitions": "An energy of solution is that of moving one atom from its own crystal (rhombohedral Bi, relaxed in each semilocal method on a dense mesh), or from the vacuum, to the lowest site found in a cell. Any electrons go to or from the middle of that method's gap. A real contact sets another Fermi level, and each eV higher adds the charge × 1 eV, so a negative energy needn't mean that the metal dissolves. A charge is the whole cell's, and needn't be the guest's oxidation state. Its images are corrected by Kumagai and Oba's scheme. Charges from −1 to +5 were tried. A learned potential relaxed over 100 starts in a cell, in its voids and its bonds, and at each charge r²SCAN relaxed the lowest few and some others. In cell 1 r²SCAN also started from low sites found there for Y, Au and Ir. In cell 2 r²SCAN also started from low sites found there for Y, Sc and Nb. In cell 3 r²SCAN also started from low sites found there for Cr, La and Pt. The guest replaces no atom, so a slow reaction with the film could end lower. A charge has values only if r²SCAN leaves no loose electron, hole or spin in the film in at least half of the cells, though the film's own bonds may take up or give a pair of electrons. A level under 0 or over the gap lies in a band. Two of the film's atoms count as bonded up to 0.33 Å over their covalent radii's sum, unless both are Si, Ge, B or P and they share two or more N, O or C neighbours. A bond is listed as broken or made only if their distance also changes by over 0.5 Å, and a metal's contacts with metals, Si or Ge aren't listed.", "stablest_charge_at_mid-gap": {"r²SCAN": "+3", "r²SCAN+rVV10": "+3", "PBEsol": "+3", "HSE06": "+3", "DD-PBE0": "+3"}, "its_mean_energy_of_solution_eV": {"from_its_crystal": {"r²SCAN": 0.14, "r²SCAN+rVV10": -0.2, "PBEsol": -0.13}, "from_the_free_atom": {"r²SCAN": -2.14, "r²SCAN+rVV10": -2.75, "PBEsol": -3.03, "HSE06": -2.46, "DD-PBE0": -2.44}}, "references'_moments_μB": {"the_free_atom": 3.0}, "mean_charge_levels_over_the_valence_edge_eV": {"r²SCAN": {"+5/+3": 0.19, "+3/+1": 3.01, "+1/−1": 3.17}, "r²SCAN+rVV10": {"+5/+3": 0.18, "+3/+1": 2.99, "+1/−1": 3.15}, "PBEsol": {"+5/+3": 0.0, "+3/+1": 2.66, "+1/−1": 2.86}, "HSE06": {"+5/+3": 0.86, "+3/+1": 3.73, "+1/−1": 3.92}, "DD-PBE0": {"+5/+3": 1.08, "+3/+1": 3.95, "+1/−1": 4.14}}, "methods_agree_on": {"the_stablest_charge": true, "the_sign_from_its_crystal": false, "the_sign_from_the_free_atom": true}, "by_charge": {"−1": {"mean_from_its_crystal_eV": {"r²SCAN": 4.29, "r²SCAN+rVV10": 3.9, "PBEsol": 3.73}, "mean_from_the_free_atom_eV": {"r²SCAN": 2.01, "r²SCAN+rVV10": 1.36, "PBEsol": 0.83, "HSE06": 2.49, "DD-PBE0": 2.42}, "r²SCAN_lowest_sites": {"cell 1": {"from_its_crystal_eV": 4.78, "charge_correction_in_that_eV": 0.06, "film's_bonds_changed": {"broken": {"Zr–O": 5}, "made": {"Zr–O": 9}}, "neighbours_Å": "O 2.49, O 2.52, Zr 2.91, Zr 2.97, Zr 3.04", "guest's_Bader_charge_e": -0.02, "cell's_moment_μB": 0, "highest_filled_level": {"over_the_film's_valence_edge_eV": 2.61, "share_on_the_guest": 0.39}, "atoms_within_3.6_Å_of_the_guest_xyz": "O -2.38 0.26 0.67; O 1.54 -0.19 -1.98; O 2.13 -1.72 0.30; Zr -0.50 2.51 -1.38; Zr -0.40 -0.88 -2.81; O -0.83 -2.53 1.31; O -0.08 -2.58 -1.59; Zr 2.06 1.84 1.27; O 0.47 2.98 0.59; Zr -1.89 -0.83 2.41; O 0.03 -0.81 3.08; O -0.69 1.19 -3.01; O -2.79 -1.48 -1.38; O 3.43 0.77 -0.16; O -2.35 2.58 -0.61"}, "cell 2": {"from_its_crystal_eV": 4.05, "charge_correction_in_that_eV": 0.08, "film's_bonds_changed": {"made": {"Zr–O": 1}}, "neighbours_Å": "O 2.30, O 2.54, Zr 3.12", "guest's_Bader_charge_e": -0.06, "cell's_moment_μB": 0, "highest_filled_level": {"over_the_film's_valence_edge_eV": 2.9, "share_on_the_guest": 0.43}, "atoms_within_3.6_Å_of_the_guest_xyz": "O -1.31 -1.17 -1.48; O 1.08 -0.30 2.28; O -2.94 0.01 0.91; Zr -2.28 -2.05 0.23; O -0.18 2.87 1.11; O 1.18 -0.30 -2.85; Zr 0.36 -2.24 2.13; Zr -1.91 1.81 1.66; O 3.10 -0.18 -0.38; O 1.74 2.31 -1.57; O -0.47 -3.34 0.54; Zr 2.96 -0.04 1.73; Zr -0.95 -0.48 -3.27"}, "cell 3": {"from_its_crystal_eV": 4.03, "charge_correction_in_that_eV": 0.05, "film's_bonds_changed": {"broken": {"Zr–O": 1}, "made": {"Zr–O": 3}}, "neighbours_Å": "O 2.35, O 2.39, Zr 3.00", "guest's_Bader_charge_e": -0.07, "cell's_moment_μB": 0, "highest_filled_level": {"over_the_film's_valence_edge_eV": 2.21, "share_on_the_guest": 0.4}, "atoms_within_3.6_Å_of_the_guest_xyz": "O 1.87 1.26 0.67; O -1.38 -1.95 -0.12; O -1.77 1.32 1.90; Zr 2.62 -0.79 1.15; Zr 1.73 2.02 -1.40; Zr -0.01 2.44 1.76; O -1.70 -0.32 -2.46; Zr 0.35 -2.94 -0.69; O 0.06 3.13 -0.50; O 1.18 -1.86 -2.32; O 2.01 -2.79 0.64"}}}, "0": {"mean_from_its_crystal_eV": {"r²SCAN": 3.34, "r²SCAN+rVV10": 2.97, "PBEsol": 2.89}, "mean_from_the_free_atom_eV": {"r²SCAN": 1.06, "r²SCAN+rVV10": 0.42, "PBEsol": -0.01, "HSE06": 1.37, "DD-PBE0": 1.32}, "r²SCAN_lowest_sites": {"cell 1": {"from_its_crystal_eV": 3.91, "film's_bonds_changed": {"broken": {"Zr–O": 5}, "made": {"Zr–O": 9}}, "neighbours_Å": "O 2.37, O 2.50, O 2.66, Zr 2.98, Zr 3.01", "guest's_Bader_charge_e": 0.47, "cell's_moment_μB": 1.0, "guest's_Hirshfeld_moment_μB": 0.42, "highest_filled_level": {"over_the_film's_valence_edge_eV": 2.24, "share_on_the_guest": 0.36}, "lowest_empty_level": {"over_the_film's_valence_edge_eV": 3.3, "share_on_the_guest": 0.32}, "atoms_within_3.6_Å_of_the_guest_xyz": "O 1.33 -0.08 -1.96; O 1.88 -1.62 0.27; O -2.55 0.32 0.69; O -0.98 -2.33 1.22; O 0.13 2.85 0.60; O -0.28 -2.46 -1.58; Zr 1.87 1.91 1.31; Zr -0.75 2.57 -1.37; Zr -0.62 -0.82 -2.84; O -0.18 -0.63 2.97; Zr -2.13 -0.72 2.44; O -0.96 1.23 -2.97; O 3.25 0.84 -0.16; Zr 3.18 -0.93 -1.20; O -2.96 -1.40 -1.38"}, "cell 2": {"from_its_crystal_eV": 2.95, "film's_bonds_changed": "none", "neighbours_Å": "O 2.27, O 2.46", "guest's_Bader_charge_e": 0.43, "cell's_moment_μB": 1.0, "guest's_Hirshfeld_moment_μB": 0.52, "atoms_within_3.6_Å_of_the_guest_xyz": "O -1.36 -1.11 -1.44; O 1.05 -0.21 2.22; O 2.89 -0.08 -0.31; O -0.32 2.79 0.94; O 1.13 -0.21 -2.79; O -2.89 0.16 0.90; Zr -2.32 -2.00 0.27; Zr 0.32 -2.17 2.21; Zr -2.00 1.97 1.73; O 1.65 2.41 -1.53; Zr -1.01 -0.39 -3.24; O 1.39 -2.62 -1.69; O -0.51 -3.32 0.65; Zr 2.95 0.08 1.79; O -1.63 -1.63 2.76"}, "cell 3": {"from_its_crystal_eV": 3.17, "film's_bonds_changed": "none", "neighbours_Å": "O 2.36, O 2.42, O 2.65, O 2.71, Zr 3.27", "guest's_Bader_charge_e": 0.44, "cell's_moment_μB": 1.0, "guest's_Hirshfeld_moment_μB": 0.45, "highest_filled_level": {"over_the_film's_valence_edge_eV": 2.55, "share_on_the_guest": 0.39}, "lowest_empty_level": {"over_the_film's_valence_edge_eV": 3.67, "share_on_the_guest": 0.33}, "atoms_within_3.6_Å_of_the_guest_xyz": "O -0.41 0.86 2.16; O -0.29 -1.10 -2.14; O -1.61 2.10 0.10; O -0.19 -2.68 0.35; Zr -1.78 -2.09 -1.08; O 1.23 2.79 -0.02; Zr -0.40 2.80 -1.46; O 2.70 -1.71 -0.45; O 2.92 0.67 1.26; Zr 2.80 1.50 -0.77; O -3.17 -0.40 -0.87; Zr 1.29 2.05 2.27; O 1.18 1.85 -2.67"}}}, "+1": {"mean_from_its_crystal_eV": {"r²SCAN": 2.05, "r²SCAN+rVV10": 1.69, "PBEsol": 1.6}, "mean_from_the_free_atom_eV": {"r²SCAN": -0.23, "r²SCAN+rVV10": -0.86, "PBEsol": -1.3, "HSE06": -0.18, "DD-PBE0": -0.2}, "r²SCAN_lowest_sites": {"cell 1": {"charge_correction_in_that_eV": 0.07, "film's_bonds_changed": {"broken": {"Zr–O": 4}, "made": {"Zr–O": 7}}, "neighbours_Å": "O 2.24, O 2.44, O 2.50, O 2.55, O 2.69, O 2.71, Zr 3.04", "guest's_Bader_charge_e": 0.95, "cell's_moment_μB": 0, "highest_filled_level": {"over_the_film's_valence_edge_eV": 1.69, "share_on_the_guest": 0.35}, "atoms_within_3.6_Å_of_the_guest_xyz": "O 0.37 2.19 0.26; O -2.32 0.34 0.66; O 1.48 0.07 -2.01; O -0.71 -2.18 1.13; O -0.11 -2.22 -1.52; O 2.19 -1.57 0.29; Zr -0.66 2.55 -1.49; Zr -0.45 -0.71 -2.92; O 0.00 -0.60 3.00; Zr 2.16 1.82 1.27; Zr -1.97 -0.63 2.47; O -2.83 -1.34 -1.37; O -0.84 1.30 -3.12; Zr 1.29 -3.29 -0.49; O 3.46 0.90 -0.19; Zr -2.04 -2.93 -0.25"}, "cell 2": {"from_its_crystal_eV": 1.82, "charge_correction_in_that_eV": 0.07, "film's_bonds_changed": {"made": {"Zr–O": 1}}, "neighbours_Å": "O 2.30, O 2.33, O 2.42, O 2.66", "guest's_Bader_charge_e": 1.06, "cell's_moment_μB": 0, "atoms_within_3.6_Å_of_the_guest_xyz": "O -1.52 -1.09 -1.34; O -0.71 2.13 0.60; O 0.93 -0.25 2.22; O 2.65 -0.19 -0.21; O 0.96 -0.27 -2.70; O 1.46 2.34 -1.42; Zr -2.44 -1.99 0.36; O -3.02 0.13 0.99; Zr 0.18 -2.18 2.32; O 1.20 -2.67 -1.55; Zr 2.85 0.01 1.88; Zr -1.21 -0.41 -3.17; Zr -2.23 1.88 1.92; O -0.68 -3.40 0.80; Zr 2.71 -1.28 -1.99"}, "cell 3": {"from_its_crystal_eV": 1.74, "charge_correction_in_that_eV": -0.02, "film's_bonds_changed": {"broken": {"Zr–O": 37}, "made": {"Zr–O": 40}}, "neighbours_Å": "O 2.20, O 2.20, O 2.50", "guest's_Bader_charge_e": 1.01, "cell's_moment_μB": 0, "highest_filled_level": {"over_the_film's_valence_edge_eV": 2.61, "share_on_the_guest": 0.4}, "atoms_within_3.6_Å_of_the_guest_xyz": "O 0.13 -2.15 -0.45; O -2.01 0.32 0.84; O 0.00 1.56 1.95; O 2.42 -1.00 -0.97; O -2.37 -1.35 -0.93; O 2.60 0.75 1.19; O 1.90 1.84 -1.50; Zr 1.36 0.08 2.81; O -0.55 -0.61 3.26; Zr 2.11 0.11 -2.69; O 0.44 -0.83 -3.34; Zr -1.85 1.00 2.80; Zr -2.79 0.15 -2.19"}}}, "+3": {"mean_from_its_crystal_eV": {"r²SCAN": 0.14, "r²SCAN+rVV10": -0.2, "PBEsol": -0.13}, "mean_from_the_free_atom_eV": {"r²SCAN": -2.14, "r²SCAN+rVV10": -2.75, "PBEsol": -3.03, "HSE06": -2.46, "DD-PBE0": -2.44}, "r²SCAN_lowest_sites": {"cell 1": {"from_its_crystal_eV": 1.07, "charge_correction_in_that_eV": 0.49, "film's_bonds_changed": {"broken": {"Zr–O": 5}, "made": {"Zr–O": 5}}, "neighbours_Å": "O 2.26, O 2.31, O 2.34, O 2.37, O 2.37, O 2.41", "guest's_Bader_charge_e": 2.0, "cell's_moment_μB": 0, "highest_filled_level": {"over_the_film's_valence_edge_eV": -0.12, "share_on_the_guest": 0.14}, "atoms_within_3.6_Å_of_the_guest_xyz": "O -1.13 1.75 -0.90; O 1.19 -1.59 1.19; O 1.39 1.14 1.49; O -1.69 -1.65 0.01; O -1.66 0.54 1.61; O -0.51 -0.32 -2.34; O 1.91 1.51 -1.37; O 2.64 -1.18 -1.42; O 0.35 -2.81 -1.62; Zr -0.29 -3.34 0.33; Zr 1.62 -0.36 2.95; Zr 1.40 0.46 -3.05; Zr 0.51 3.13 -1.29; Zr -2.35 2.44 0.66; Zr -2.51 0.47 -2.36; Zr -2.72 -1.34 1.89"}, "cell 2": {"from_its_crystal_eV": -0.6, "charge_correction_in_that_eV": 0.67, "film's_bonds_changed": {"broken": {"Zr–O": 6}, "made": {"Zr–O": 8}}, "neighbours_Å": "O 2.19, O 2.19, O 2.27, O 2.43, O 2.50, O 2.52", "guest's_Bader_charge_e": 2.01, "cell's_moment_μB": 0, "atoms_within_3.6_Å_of_the_guest_xyz": "O -0.41 -0.65 -2.05; O 0.43 2.02 -0.73; O -1.86 -1.29 0.23; O -2.04 1.25 -0.44; O -0.47 1.67 1.80; O 1.69 -1.75 -0.66; O 0.16 -2.86 1.43; Zr -2.52 1.86 1.55; O 1.39 -0.14 3.21; Zr -2.32 -2.14 -1.57; Zr 1.03 -2.11 -2.67; O 2.82 1.12 -1.89"}, "cell 3": {"from_its_crystal_eV": -0.05, "charge_correction_in_that_eV": 0.5, "film's_bonds_changed": {"broken": {"Zr–O": 41}, "made": {"Zr–O": 42}}, "neighbours_Å": "O 2.13, O 2.14, O 2.34, O 2.38", "guest's_Bader_charge_e": 1.96, "cell's_moment_μB": 0, "atoms_within_3.6_Å_of_the_guest_xyz": "O -1.87 0.12 1.02; O 0.42 -2.08 0.31; O -1.63 -1.29 -1.08; O 0.22 1.21 2.04; O 2.10 1.73 -1.19; O 2.69 -1.14 -0.72; O 2.73 0.48 1.38; O 0.70 -0.91 -2.90; Zr -2.78 0.04 -1.93; O -1.53 3.02 0.36; Zr 2.42 0.04 -2.41; Zr -1.18 -3.25 -0.54; O -0.18 -0.84 3.43; Zr -1.56 0.74 3.12"}}}, "+5": {"mean_from_its_crystal_eV": {"r²SCAN": 3.87, "r²SCAN+rVV10": 3.51, "PBEsol": 3.46}, "mean_from_the_free_atom_eV": {"r²SCAN": 1.59, "r²SCAN+rVV10": 0.97, "PBEsol": 0.56, "HSE06": 0.99, "DD-PBE0": 1.05}, "r²SCAN_lowest_sites": {"cell 1": {"from_its_crystal_eV": 4.85, "charge_correction_in_that_eV": 1.59, "film's_bonds_changed": {"broken": {"Zr–O": 7}, "made": {"Zr–O": 7}}, "neighbours_Å": "O 2.06, O 2.08, O 2.11, O 2.12, O 2.14, O 2.21", "guest's_Bader_charge_e": 2.58, "cell's_moment_μB": 0, "lowest_empty_level": {"over_the_film's_valence_edge_eV": 1.09, "share_on_the_guest": 0.23}, "atoms_within_3.6_Å_of_the_guest_xyz": "O 1.90 0.33 -0.72; O 0.47 1.43 1.43; O -0.23 -1.84 -1.01; O -2.04 0.31 0.51; O -0.46 0.69 -1.97; O 0.83 -1.36 1.54; Zr -0.83 -1.20 -2.88; Zr -1.57 1.50 2.51; Zr 1.22 -3.09 -0.22; Zr 1.75 0.15 2.88; Zr 1.74 1.01 -2.74; Zr 2.45 2.47 0.23; O -2.33 -2.24 1.34; O 1.58 2.77 -1.66; O -1.91 2.90 0.93"}, "cell 2": {"from_its_crystal_eV": 3.11, "charge_correction_in_that_eV": 1.5, "film's_bonds_changed": {"broken": {"Zr–O": 4}, "made": {"Zr–O": 5}}, "neighbours_Å": "O 2.06, O 2.13, O 2.15, O 2.15, O 2.21, O 2.26", "guest's_Bader_charge_e": 2.56, "cell's_moment_μB": 0, "lowest_empty_level": {"over_the_film's_valence_edge_eV": 0.87, "share_on_the_guest": 0.22}, "atoms_within_3.6_Å_of_the_guest_xyz": "O 0.90 -1.35 -1.28; O 0.75 1.87 -0.69; O -1.42 1.50 0.59; O 0.08 -0.31 2.13; O -1.66 -1.28 -0.70; O 2.14 0.30 0.66; O -1.38 0.80 -2.56; Zr 1.68 0.91 2.73; O -0.09 -3.35 0.20; Zr -0.85 3.21 -0.67; O 1.59 0.85 -3.00; Zr 2.86 1.99 -0.47; O -2.83 -0.56 2.05"}, "cell 3": {"from_its_crystal_eV": 3.64, "charge_correction_in_that_eV": 1.53, "film's_bonds_changed": {"broken": {"Zr–O": 37}, "made": {"Zr–O": 38, "O–O": 1}}, "neighbours_Å": "O 2.21, O 2.30, O 2.34, O 2.50, O 2.55, O 2.55", "guest's_Bader_charge_e": 2.01, "cell's_moment_μB": 0, "atoms_within_3.6_Å_of_the_guest_xyz": "O -0.08 -2.19 0.29; O -0.50 0.97 2.02; O 1.94 0.32 1.26; O 1.51 1.51 -1.30; O 2.09 -1.22 -0.81; O -2.52 -0.35 0.18; O -2.29 -1.38 -0.86; O 0.15 -0.96 -2.90; Zr 1.94 -0.08 -2.61; Zr 1.11 -0.05 3.21; O 0.54 3.38 0.62; Zr 2.39 2.48 0.86"}}}}, "charges_with_no_value": {"+2": "In r²SCAN an electron lies in the film, away from the guest, in most or all of the cells.", "+4": "In r²SCAN a hole lies in the film, or in a new bond between its anions, in most or all of the cells."}, "notes_on_the_results": {"doubts": ["At charge +5 in cell 3, in r²SCAN, r²SCAN+rVV10, PBEsol, HSE06 and DD-PBE0, a hole lies in the film, or in a new bond between its anions."]}, "run_times": ["the guest's starting places, by geometry alone, 3 runs: 5 to 7 s each on 4 vCPUs (AMD EPYC 9755).", "relaxations with a learned potential, and not DFT, 42 runs (109 atoms): 3 to 19 s each on one shared H100.", "relaxations at each charge, in r²SCAN at the searches' cutoff, in our DFT code, 3 runs (109 atoms): 186 to 222 s each on one H100.", "relaxations at each charge, in r²SCAN at the searches' cutoff, in our DFT code, 24 runs (109 atoms): 193 to 6,507 s each on 4 vCPUs (AMD EPYC 9755).", "relaxations of the film with the guest taken out, in r²SCAN at the searches' cutoff, in our DFT code, 10 runs (108 atoms): 192 to 1,101 s each on 4 vCPUs (AMD EPYC 9755).", "single points in r²SCAN, with the search for lower states, in our DFT code, 11 runs (108 atoms): 97 to 560 s each on 8 vCPUs (AMD EPYC 9755).", "single points in r²SCAN, then r²SCAN+rVV10, then PBEsol, with the search for lower states, in our DFT code, 24 runs (108 to 109 atoms): 92 to 696 s each on 8 vCPUs (AMD EPYC, AMD EPYC 9755).", "single points in HSE06, then DD-PBE0, with the search for lower states, in our DFT code, 3 runs (108 atoms): 14 to 18 s each on one H200.", "single points in HSE06, then DD-PBE0, with the search for lower states, in our DFT code, 20 runs (109 atoms): 16 to 77 s each on one H100.", "single points in HSE06, then DD-PBE0, with the search for lower states, in our DFT code (109 atoms): 398 s on 16 vCPUs (AMD EPYC 9755).", "the free atom in r²SCAN, in our DFT code (1 atoms): 50 s on 8 vCPUs (AMD EPYC).", "the free atom in r²SCAN+rVV10, in our DFT code (1 atoms): 84 s on 8 vCPUs (AMD EPYC).", "the free atom in PBEsol, in our DFT code (1 atoms): 26 s on 8 vCPUs (AMD EPYC).", "the free atom in HSE06, in our DFT code (1 atoms): 40 s on 8 vCPUs (AMD EPYC).", "the free atom in DD-PBE0, in our DFT code (1 atoms): 55 s on 8 vCPUs (AMD EPYC 9755).", "the guest's own crystal, relaxed in r²SCAN, in our DFT code (2 atoms): 26 s on 8 vCPUs (AMD EPYC).", "the guest's own crystal, relaxed in r²SCAN+rVV10, in our DFT code (2 atoms): 35 s on 8 vCPUs (AMD EPYC).", "the guest's own crystal, relaxed in PBEsol, in our DFT code (2 atoms): 16 s on 8 vCPUs (AMD EPYC)."]}